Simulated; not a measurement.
{"formula": "V6AlAs", "space_group": "Pm-3", "property": "magnetocrystalline anisotropy and orbital moments", "method": {"name": "r²SCAN with spin–orbit coupling, by second variation with a local stand-in for r²SCAN's exchange–correlation kernel in the spins' response", "program": "dft", "known_error": "We haven't tested its orbital moments against measurements."}, "notes": ["Orbital moments are means over a site's atoms, within atomic spheres, in second variation, and positive where parallel to the atom's spin.", "The finest k-mesh has 432 points, with 69 empty bands and a smearing of 0.1 eV."], "caution": "The crystal's structure or ground state is in some doubt; see the notes after the results.", "structure": {"cell": {"a": 4.746}, "sites": [["V", "6f", 0.2524, 0, 0.5], ["Al", "1a", 0, 0, 0], ["As", "1b", 0.5, 0.5, 0.5]], "relaxed_in": "r²SCAN", "starting_structure": "a calculated one, made by putting other elements into a structure from the Materials Project or the Crystallography Open Database and relaxing it with the learned potential PET-OMat"}, "values": {"anisotropy_constant_MJ_per_m3": null, "spin_magnetisation_T": 0.14, "orbital_moments_μB": {"spins along a": {"V": -0.004}}}, "ground_state": {"method": "r²SCAN", "program": "dft", "energy_above_hull_meV_per_atom": 50, "magnetic_order": "ferromagnetic", "kind_of_order_is_decided_in_this_method": false}, "notes_on_the_results": {"notes": ["Spin–orbit coupling is added to the collinear state by second variation. In r²SCAN the spin moments within atomic spheres are V 0.16 μB.", "The crystal and its order are cubic, so to second order in the coupling no direction is favoured. The fourth-order constant that is left isn't calculated. In a metal it is usually some hundredths of a MJ/m³, but can be much more where an atom has a large orbital moment.", "The remaining notes are on the crystal's structure and ground state.", "The magnetic order is undecided, since the lowest states are too close to rank with confidence. DFT often gives a metal weak moments that the real one lacks, so this one's may not be real."]}, "run_times": {"this_property": ["r²SCAN single point with force-theorem magnetic anisotropy (8 atoms, 432 k-points, spin-polarised): 40 s on 4 vCPUs (AMD EPYC)."]}}